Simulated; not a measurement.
{"formula": "MnTeSe4", "space_group": "C2/m", "property": "relaxed structure and formation energy", "method": {"name": "r²SCAN+rVV10", "program": "dft", "known_error": "On layered crystals in our tests, it missed measured formation enthalpies by 0.08 eV per atom and volumes by 1.9% on average. Its competing phases and elements may have used any of our builds. Put on one zero, their energies agreed within 0.13 meV per atom in nine of ten, but about one magnetic run in fifty ended in another state."}, "notes": ["A learned potential took the relaxation's first steps, and DFT finished it. No distortion of lower symmetry was looked for, except any that an order of spins or orbitals brings, so the crystal may be unstable against one.", "The values with spin–orbit coupling rest on a further run, with no atom moved and the spins started along c. All the others leave it out.", "The hull is built from a list of measured and predicted phases of these elements, in the same method. Most of those were relaxed by a learned potential and then loosely by DFT, which in a few left the potential's cell as it was.", "In our tests the cohesive energies of 22 transition metals missed by 0.4 eV per atom on average, and a compound carries its elements' errors in proportion.", "The states at the Fermi level are averaged over about 0.1 eV.", "A label such as Se1 counts that element's sites, in the structure's order.", "Our list of phases has no other structure of this formula, so none was compared.", "Without a U, r²SCAN+rVV10 can turn an insulating sulfide or selenide with moments into a metal, as r²SCAN did GaV₄S₈ in our tests, though most such metals had no gap in HSE06 either.", "r²SCAN+rVV10 can give a metal moments that are too large, or that the real one lacks, and can choose the wrong order."], "caution": "Some of these results are doubtful; see the notes after them.", "structure": {"cell": {"a": 12.159, "b": 3.732, "c": 6.569, "beta": 100.35}, "sites": [["Mn", "2a", 0, 0, 0], ["Te", "2d", 0, 0.5, 0.5], ["Se", "4i", 0.1311, 0, 0.342], ["Se", "4i", 0.3789, 0, 0.1]], "relaxed_in": "r²SCAN+rVV10", "before_relaxation": {"source": "a calculated one from the Open Quantum Materials Database", "space_group": "P-1", "cell": {"a": 3.75, "b": 6.617, "c": 6.67, "alpha": 99.24, "beta": 104.54, "gamma": 90.06}, "sites": [["Mn", "1a", 0, 0, 0], ["Te", "1e", 0.5, 0.5, 0], ["Se", "2i", 0.1091, 0.3338, 0.2449], ["Se", "2i", 0.3993, 0.1008, 0.7741]]}}, "values": {"formation_energy_eV_per_atom": -0.298, "energy_above_hull_meV_per_atom": 52, "cohesive_energy_eV_per_atom": 3.09, "band_gap_eV": 0.0, "states_at_fermi_level_per_eV_per_atom": 0.23, "unenhanced_sommerfeld_coefficient_mJ_per_K2_per_mol_of_atoms": 0.54, "density_g_per_cm3": 5.64, "volume_Å3_per_atom": 24.44, "magnetic_order": "ferromagnetic", "kind_of_order_is_decided_in_this_method": false, "net_moment_μB_per_formula_unit": 3.02, "formation_energy_with_spin_orbit_eV_per_atom": -0.292, "band_gap_with_spin_orbit_eV": 0.0, "states_at_fermi_level_with_spin_orbit_per_eV_per_atom": 0.24, "dimensions_of_bonding": 2, "is_polar": false, "nearest_neighbours_Å": {"Mn–Se": 2.51, "Te–Se": 2.77}, "neighbours": {"Mn": "6 Se (2 at 2.51 and 4 at 2.54 Å) [MnSe₆ octahedron, angles 85 to 95°]", "Te": "6 Se at 2.77 Å [TeSe₆ octahedron, angles 84 to 96°]", "Se1": "1 Mn at 2.51 Å and 2 Te at 2.77 Å", "Se2": "2 Mn at 2.54 Å and 1 Te at 2.77 Å"}, "shortest_distances_of_other_pairs_Å": {"Mn–Mn": 3.73}, "lowest_mixture_of_other_formulas": [{"formula": "MnSe2", "space_group": "P-3m1", "share_of_atoms": 0.5, "formation_energy_eV_per_atom": -0.685, "structure_is_by_analogy": true}, {"formula": "TeSe2", "space_group": "C2", "share_of_atoms": 0.5, "formation_energy_eV_per_atom": -0.014, "structure_is_from": "the Materials Project"}], "energy_above_that_mixture_meV_per_atom": 52}, "notes_on_the_results": {"notes": ["The crystal's relaxation began in space group P-1 with 6 atoms in the primitive cell, and ended within 0.03 Å of the higher symmetry of space group C2/m.", "Through its 6 Se, Mn shares edges with 2 Mn and 4 Te. Through its 6 Se, Te shares edges with 4 Mn and 2 Te.", "The strongest bonds, judged by their lengths, form layers, and the shortest contact between those is Se–Se at 3.65 Å.", "The formation energy is relative to antiferromagnetic δ-Mn (lower in r²SCAN+rVV10 than its usual form), trigonal Te and trigonal Se.", "The MnSe₂ in the mixture lies 50 meV per atom below a measured form, which is in space group Pa-3 (COD 1010097).", "The magnetic order is undecided, since the lowest states are too close to rank with confidence.", "It has no gap, as the valence and conduction bands overlap, by at least 0.44 eV.", "With spin–orbit coupling it has no gap, as the valence and conduction bands, of both spins together, overlap by at least 0.47 eV. Without it there is none, as they overlap by at least 0.44 eV. The two overlaps come from different k-points, so a change in them needn't all be the coupling's."]}, "run_times": {"relaxation_and_ground_state": ["The learned potential PET-OMat, first guess at the structure, which DFT may not use (6 atoms): 9 s on 4 vCPUs (Intel Xeon).", "r²SCAN+rVV10 single point (6 atoms, 60 k-points, spin-polarised): 13 s on 4 vCPUs (AMD EPYC).", "r²SCAN+rVV10 single point, 14 runs (spin-polarised, light settings): from 11 s (6 atoms, 330 k-points) to 35 s (24 atoms, 99 k-points) on 16 vCPUs (AMD EPYC), summing to 4.1 min.", "r²SCAN+rVV10 relaxation, 6 runs (spin-polarised): from 32 s (6 atoms, 300 k-points, 6 steps) to 72 s (12 atoms, 336 k-points, 4 steps) on 16 vCPUs (AMD EPYC), summing to 4.5 min.", "r²SCAN+rVV10 single point with band energies, 5 runs (6 atoms, 672 k-points, spin-polarised): from 20 s (bands at 44 k-points) to 79 s (bands at 826 k-points) on 16 vCPUs (AMD EPYC), summing to 2.9 min.", "r²SCAN+rVV10 single point with density of states (6 atoms, 128 k-points, 1,024-point k-mesh for the density of states, spin-polarised): 18 s on 16 vCPUs (AMD EPYC).", "r²SCAN+rVV10+SOC single point with density of states (6 atoms, 128 k-points, 1,024-point k-mesh for the density of states): 56 s on 16 vCPUs (AMD EPYC).", "r²SCAN+rVV10+SOC single point with band energies (6 atoms, 128 k-points, bands at 20 k-points): 21 s on 16 vCPUs (AMD EPYC).", "Together these used 3.5 vCPU-hours."]}}